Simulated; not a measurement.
{"formula": "Li2O", "space_group": "Fm-3m", "property": "the elastic constants, and the bulk, shear and Young's moduli, in a hybrid", "method": {"name": "small strains in a hybrid, starting from the crystal as relaxed in HSEsol", "program": "dft", "run_in": "HSEsol", "as_run": ["The DFT code strained the relaxed crystal in HSEsol. Its stresses are corrected for a coarse k-mesh by runs of r²SCAN."], "in_general": "The crystal is strained slightly along each independent direction, in the hybrid that relaxed it and its own magnetic order. Each cell's atoms are relaxed on a coarse k-mesh, and r²SCAN's change of stress on a fine one corrects for that, except in a magnetic or correlated insulator, or where a strain nearly closes r²SCAN's gap. The moduli are Hill's means at 0 K. The DFT code relaxes the crystal and each strained cell's atoms, and gives the stresses. Our own scripts combine them and fit the constants."}, "notes": ["The DFT code strained the relaxed crystal in HSEsol. Its stresses are corrected for a coarse k-mesh by runs of r²SCAN."], "structure": {"cell": {"a": 4.534}, "sites": [["Li", "8c", 0.25, 0.25, 0.25], ["O", "4a", 0, 0, 0]], "relaxed_in": "HSEsol", "starting_structure": "a measured one from the Crystallography Open Database"}, "values": {"bulk_modulus_in_GPa": 91, "shear_modulus_in_GPa": 78, "Young's_modulus_in_GPa": 182}, "notes_on_the_results": {"notes": ["Elastic constants in GPa (atoms relaxed under strains of about 1%): C₁₁ = 226, C₁₂ = 24.1, C₄₄ = 65.5.", "A polycrystal, by Hill's mean: bulk modulus 91.3 GPa, shear modulus 77.9 GPa, Young's modulus 182 GPa, Poisson's ratio 0.17.", "Held at the hybrid's lattice and not its own, and with its atoms relaxed, r²SCAN gives a bulk modulus of 96.3 GPa and a shear modulus of 80.4 GPa."]}, "run_times": {"this_calculation": ["r²SCAN relaxation in a fixed cell for the elastic constants, 3 runs (3 atoms, 9×9×9 k-mesh): from 2 s (1 step) to 4 s (3 steps) on 4 vCPUs (AMD EPYC), summing to 9 s.", "HSEsol relaxation in a fixed cell for the elastic constants, 2 runs (3 atoms, 5×5×5 k-mesh, 3 steps): 4 to 9 s each on 16 vCPUs.", "r²SCAN single point for the elastic constants, 4 runs (3 atoms): from 1 s (5×5×5 k-mesh) to 1 s (9×9×9 k-mesh) on 4 vCPUs (AMD EPYC), summing to 4 s.", "Together these used 4.3 vCPU-minutes."]}}